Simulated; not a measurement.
{"material": "amorphous Al₅₁Ti₄₉ oxide", "family": "amorphous high-κ oxides", "design": {"base": "Al", "second": "Ti", "second_percent": 49, "third": null, "third_percent": 0, "fourth": null, "fourth_percent": 0, "nitrogen": 0}, "nominal_atomic_percent": {"Al": 18.58, "O": 63.57, "Ti": 17.85}, "method": "One cell of this glass, which learned potentials quenched from the melt and DFT then relaxed. One cell's values scatter about the glass's. Springs kept the hot anions from pairing. So fast a quench leaves more disorder than a real glass has, and the composition may really crystallise or unmix. VASP then calculated the cells in r²SCAN+rVV10 at one k-point, without spin. A cell counts as relaxed if no force is over 0.15 eV/Å. A learned potential proposes how the ions follow a strain or a field, and directions in which it slides are pinned. That can leave one cell's modulus a fifth too high. The moduli are Voigt's averages, an upper bound. Neighbours are counted within 1.32 times the cation's usual distance to its three nearest anions, and their means are over the cations. The mean bond length averages each kind of bond's median. The formation energy is from the elements' crystals and molecules, whose runs had their own cutoff and k-meshes, with no correction. The electrons' responses are plain r²SCAN's. The spectrum is of independent electrons on a finer mesh, with the empty bands raised by HSE06's shift. Tauc's line is fitted where α is 30,000 to 200,000 per cm, and no gap is given where it ends well below the cells' lowest transitions. The index is at 633 nm, from ε∞ in a finite field, with that spectrum's dispersion.", "check_against_measurements": {"summary": "Against measurements on dense films and bulk glasses of oxides and oxynitrides, this method's mean error, and its root-mean-square error in a change, were: density 1% low and 5% (45 cases); Young's modulus 18% low and 21% (29 cases); index 1% high and 3% (34 cases); dielectric constant κ 3% low and 37% (76 cases); Tauc gap 13% low and 23% (31 cases, and 1 with no value). Over amorphous materials of all sorts, they were 1% high and 2% for 50 bond lengths, and 1% high and 13% for 53 coordination numbers. No formation energy or thermal conductivity was compared.", "properties": {"density": {"bar": "met", "least_change_taken_as_resolved": "12%"}, "Young's modulus": {"bar": "missed, with an error in a change of 21% (23% among films), against a bar of 11% and 64% for predicting no change", "least_change_taken_as_resolved": "26%"}, "refractive index": {"bar": "missed, with an error in a change of 4.1% among films, against a bar of 3.5% and 19% for predicting no change", "least_change_taken_as_resolved": "7%"}, "dielectric constant κ": {"bar": "missed, with an error in a change of 37% (45% among films), against a bar of 15% and 90% for predicting no change", "least_change_taken_as_resolved": "57%"}, "Tauc gap": {"bar": "missed, with an error in a change of 23%, against a bar of 9% and 39% for predicting no change", "least_change_taken_as_resolved": "26%"}, "mean bond length": {"bar": "missed, with an error in a change of 2.7% among films, against a bar of 2% and 22% for predicting no change", "least_change_taken_as_resolved": "4%"}, "mean coordination number": {"bar": "missed, with an error in a change of 13% (15% among films), against a bar of 10% and 69% for predicting no change", "least_change_taken_as_resolved": "17%"}}}, "atoms_in_the_cell": {"Al": 18, "O": 63, "Ti": 18}, "density_g_per_cm3": 3.721, "youngs_modulus_gpa": 157.536, "mean_coordination": 5.361, "mean_bond_length_angstrom": 1.899, "formation_energy_ev_per_atom": -3.241, "static_dielectric_constant": 19.325, "refractive_index": 2.109, "tauc_gap_ev": 4.13, "bulk_modulus_gpa": 128.503, "shear_modulus_gpa": 60.793, "electronic_dielectric_constant": 4.249, "hse06_gap_between_levels_at_gamma_ev": 4.148, "failures": [], "structure_from_the_learned_potential": {"cubic_cell_side_angstrom": 10.188, "positions_angstrom": {"Al": [[5.815, 7.412, 3.288], [3.969, 2.296, 4.706], [8.364, 9.106, 6.062], [5.786, 10.121, 6.585], [6.585, 6.812, 0.116], [1.849, 4.062, 6.457], [2.688, 0.462, 2.512], [3.403, 4.854, 4.13], [1.889, 0.966, 9.996], [2.23, 1.525, 7.466], [5.632, 4.529, 6.467], [9.903, 0.2, 3.565], [0.614, 7.788, 4.885], [3.626, 3.732, 9.01], [6.528, 3.91, 3.479], [3.136, 7.645, 2.786], [4.371, 5.4, 1.312], [1.158, 8.482, 7.995]], "O": [[4.909, 8.572, 6.604], [0.608, 4.002, 5.179], [2.953, 2.508, 6.182], [2.271, 4.577, 8.108], [9.166, 6.099, 3.229], [4.929, 4.003, 4.772], [5.54, 0.958, 7.973], [1.692, 0.054, 8.275], [8.151, 0.248, 10.01], [7.626, 8.209, 0.54], [6.57, 5.874, 3.709], [1.612, 9.914, 1.15], [5.601, 5.287, 10.06], [4.285, 7.379, 4.335], [4.756, 0.736, 5.291], [9.57, 8.696, 7.398], [0.065, 4.198, 9.988], [9.732, 6.53, 5.707], [7.173, 9.196, 7.556], [2.765, 7.63, 0.964], [2.857, 7.887, 8.445], [2.67, 3.279, 3.793], [4.842, 6.144, 6.835], [4.293, 1.507, 3.048], [6.665, 2.092, 3.891], [9.489, 9.023, 2.267], [0.209, 1.736, 9.964], [5.501, 7.66, 9.11], [7.876, 5.633, 0.677], [6.681, 8.958, 3.168], [0.789, 2.54, 7.313], [7.231, 0.256, 5.431], [0.073, 8.605, 9.745], [7.92, 2.921, 9.749], [8.329, 1.801, 7.443], [7.369, 7.683, 5.572], [6.246, 0.697, 1.708], [5.021, 3.777, 7.947], [2.697, 5.502, 5.597], [6.557, 2.976, 6.448], [9.237, 4.44, 7.635], [1.371, 0.903, 3.583], [3.832, 9.324, 2.817], [1.823, 8.108, 6.17], [7.961, 4.032, 4.671], [2.843, 1.733, 1.205], [5.327, 7.031, 1.588], [2.908, 2.114, 8.964], [7.895, 3.642, 2.046], [3.089, 4.745, 0.218], [9.517, 1.704, 4.639], [5.4, 2.656, 10.038], [3.322, 5.795, 2.7], [5.402, 4.071, 2.072], [0.142, 3.495, 2.265], [1.449, 7.85, 3.326], [0.594, 6.571, 8.374], [7.841, 6.978, 8.574], [7.158, 5.567, 6.609], [4.17, 10.08, 10.126], [8.935, 1.097, 2.236], [9.68, 9.18, 4.846], [0.525, 6.349, 0.994]], "Ti": [[6.448, 2.379, 8.251], [0.71, 8.306, 1.285], [7.884, 2.146, 5.399], [9.567, 2.794, 8.383], [0.812, 2.858, 3.894], [3.576, 7.322, 6.092], [1.363, 5.351, 9.674], [7.774, 9.739, 1.513], [4.652, 1.352, 0.917], [8.467, 8.909, 9.042], [3.903, 8.283, 9.816], [9.376, 5.254, 1.718], [6.342, 7.304, 7.237], [9.222, 6.196, 7.509], [6.702, 4.009, 0.621], [8.089, 5.872, 4.819], [9.235, 2.409, 1.069], [5.752, 0.401, 3.653]]}}, "structure_relaxed_by_dft": {"cubic_cell_side_angstrom": 10.167, "positions_angstrom": {"Al": [[5.845, 7.389, 3.352], [3.96, 2.309, 4.702], [8.341, 9.083, 6.029], [5.761, 10.104, 6.576], [6.548, 6.818, 0.177], [1.848, 4.042, 6.46], [2.692, 0.489, 2.516], [3.39, 4.869, 4.129], [1.909, 0.949, 9.975], [2.254, 1.501, 7.451], [5.625, 4.525, 6.448], [9.882, 0.197, 3.551], [0.597, 7.746, 4.832], [3.637, 3.726, 9.007], [6.524, 3.898, 3.47], [3.175, 7.649, 2.766], [4.362, 5.4, 1.324], [1.135, 8.458, 7.95]], "O": [[4.881, 8.563, 6.604], [0.581, 4.005, 5.211], [2.962, 2.515, 6.185], [2.264, 4.557, 8.105], [9.201, 6.104, 3.24], [4.92, 4.013, 4.764], [5.513, 0.963, 7.965], [1.749, 0.019, 8.268], [8.121, 0.254, 9.966], [7.603, 8.207, 0.53], [6.585, 5.832, 3.718], [1.628, 9.9, 1.161], [5.59, 5.293, 10.05], [4.284, 7.367, 4.34], [4.738, 0.745, 5.28], [9.552, 8.759, 7.371], [0.064, 4.189, 10.015], [9.707, 6.521, 5.722], [7.144, 9.158, 7.531], [2.811, 7.634, 0.922], [2.836, 7.776, 8.333], [2.649, 3.292, 3.813], [4.84, 6.136, 6.823], [4.271, 1.542, 3.043], [6.635, 2.084, 3.874], [9.473, 9.013, 2.234], [0.216, 1.71, 9.944], [5.482, 7.653, 9.12], [7.861, 5.641, 0.71], [6.667, 8.954, 3.147], [0.793, 2.483, 7.294], [7.2, 0.244, 5.42], [0.092, 8.585, 9.699], [7.907, 2.908, 9.732], [8.302, 1.739, 7.427], [7.329, 7.661, 5.527], [6.209, 0.708, 1.681], [5.014, 3.774, 7.922], [2.674, 5.5, 5.599], [6.557, 2.976, 6.435], [9.189, 4.359, 7.641], [1.368, 0.905, 3.584], [3.857, 9.343, 2.814], [1.787, 8.1, 6.125], [7.969, 3.997, 4.651], [2.831, 1.754, 1.206], [5.344, 7.0, 1.656], [2.913, 2.114, 8.948], [7.885, 3.639, 2.039], [3.087, 4.739, 0.227], [9.495, 1.682, 4.64], [5.373, 2.684, 10.011], [3.295, 5.797, 2.691], [5.396, 4.07, 2.068], [0.141, 3.497, 2.299], [1.467, 7.851, 3.285], [0.565, 6.534, 8.342], [7.829, 6.967, 8.546], [7.155, 5.55, 6.592], [4.106, 10.074, 10.077], [8.908, 1.107, 2.231], [9.637, 9.128, 4.796], [0.553, 6.347, 0.99]], "Ti": [[6.433, 2.383, 8.233], [0.719, 8.298, 1.275], [7.853, 2.123, 5.375], [9.546, 2.709, 8.366], [0.796, 2.853, 3.928], [3.538, 7.311, 6.117], [1.365, 5.338, 9.656], [7.747, 9.738, 1.499], [4.626, 1.37, 0.887], [8.447, 8.899, 9.011], [3.861, 8.283, 9.706], [9.387, 5.251, 1.716], [6.332, 7.285, 7.22], [9.174, 6.109, 7.51], [6.7, 4.015, 0.622], [8.105, 5.835, 4.81], [9.24, 2.426, 1.076], [5.692, 0.385, 3.621]]}}, "run_times": ["melt and quench on the learned potential PET-MAD-S 1.6, 2 runs (99 atoms): 3,748 to 7,170 s each on 4 vCPUs (AMD EPYC, Intel Xeon).", "r²SCAN+rVV10 relaxation in VASP, 6 runs (96 to 99 atoms): 324 to 1,462 s each on 16 vCPUs (AMD EPYC, Intel Xeon).", "r²SCAN response to a field in VASP, 4 runs (96 to 99 atoms): 563 to 1,235 s each on 16 vCPUs (AMD EPYC, Intel Xeon).", "r²SCAN+rVV10 force constants in VASP, 4 runs (96 to 99 atoms): 636 to 862 s each on 16 vCPUs (AMD EPYC).", "r²SCAN+rVV10 elastic constants in VASP, 6 runs (96 to 99 atoms): 848 to 2,016 s each on 16 vCPUs (AMD EPYC, Intel Xeon).", "HSE06 levels in VASP, 4 runs (96 to 99 atoms): 120 to 248 s each on 16 vCPUs (AMD EPYC, Intel Xeon).", "r²SCAN optical spectrum in VASP, 4 runs (96 to 99 atoms): 389 to 442 s each on 16 vCPUs (AMD EPYC, Intel Xeon).", "melt and quench on the learned potential PET-MAD-S 1.6 (with VASP's single points, to correct its pressure), 4 runs (96 atoms): 6,416 to 6,607 s each on 4 vCPUs (AMD EPYC)."]}